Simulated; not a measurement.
{"material": "amorphous SiO₂/largely crystalline HfO₂ with an oxide layer of 75% Ti and 25% Ge", "family": "dipole layers between amorphous silica and largely crystalline hafnia", "design": {"dopant": "Ti", "codopant": "Ge", "share": 25}, "added_cations_1e14_per_cm2": {"Ge": 1.81, "Ti": 5.44}, "method": "Learned potentials made this structure. NEP89 quenched the two films, and PET-MAD relaxed them, and then, with every mass set to 25 u, melted the middle of the stack at 5000 K, held it at 3200 K for 4.5 ps, cooled it to 1400 K in 9 ps and then to 100 K, and relaxed it. r²SCAN at 500 eV (PAW, Γ point, dipole correction) then relaxed it for up to 12 steps, towards 0.12 eV/Å. Atoms tagged 0 stayed where the potentials put them, and those tagged 2 moved as one body. The undoped stacks' and crystalline oxides' values were calculated beforehand in the DFT code, with the same PAW files. A threshold shift is the vacuum step of a blank, which is the same stack with a layer of HfO₂, less this stack's.", "check_against_measurements": "This method missed its check: for six elements, differences between mean shifts were 0.32 V off, where 0.25 was allowed and predicting no change gives 0.44. That supports a large change's direction, and not its size. The other quantities are unchecked. No measured shift was compared for Ge. Measured with Ti alone, in other stacks: about +0.25 V for 1 nm of its oxide (Maeng et al., Applied Physics Letters 96, 082905, 2010).", "limits": "There is no silicon channel, gate metal or fixed charge, and the layer was put at the interface by hand. The potentials have no explicit long-range electrostatics. PET-MAD's energies favour large dipoles more than r²SCAN's do, so it probably exaggerates differences between layers. The slab's free faces can set its gap. The melt's height is fixed by an assumed volume for each oxide, which the added thickness mostly repeats.", "note": "This is one small glass. Its step scatters from glass to glass by 0.6 to 1.2 V, depending on the layer, so only the mean of many is a prediction. A state's shares are as the DFT code divides it among the atoms, and another division would give other shares.", "zero_of_the_shifts": "The blank only adds HfO₂ to HfO₂, which should shift nothing, yet its vacuum step lies 0.26 ± 0.05 V from that of the stack with no layer, for an unknown cause. So the zero of these shifts is unsure by about that much, and those from the blank were mostly more negative than the measured ones. This layer's mean shift is negative from the blank and positive from the stack with no layer, so the calculation doesn't show which way it moves a threshold.", "threshold_shift_of_all_cells_V": {"mean": -0.078, "standard_error": 0.054, "cells": 124, "mean_from_the_stack_with_no_layer": 0.187}, "left_out_of_the_mean_because": "the gap was under 0.2 eV", "r2SCAN": {"vacuum_step_hafnia_less_silica_eV": -3.877, "slab_gap_eV": 0.054, "highest_filled_state_shares": {"O": 0.94, "Si": 0.06, "Hf": 0.0, "Ti": 0.0, "Ge": 0.0}, "lowest_empty_state_shares": {"O": 0.2, "Si": 0.01, "Hf": 0.02, "Ti": 0.78, "Ge": 0.0}, "threshold_shift_V": 2.197, "largest_force_left_eV_per_angstrom": 0.063, "dopants": {"Ge": {"effective_coordination_number": 4.28, "oxygen_bond_angstrom": 1.794, "share_of_its_oxygens_on_Si": 0.62, "share_of_its_oxygens_on_Hf": 0.25}, "Ti": {"effective_coordination_number": 4.27, "oxygen_bond_angstrom": 1.854, "share_of_its_oxygens_on_Si": 0.46, "share_of_its_oxygens_on_Hf": 0.54}}, "Si_O_Si_bridges": 37, "oxygens_on_one_Si": 23, "O_O_bonds": 0}, "structure_from_the_learned_potentials": {"cell_angstrom": [10.5, 10.5, 29.0], "elements": "O O Si O O Si O Si Si O O O Si O O O O O O O O O O Si O O O O O Si Si O Si Si O O O O Si O O O O Si Si O Si Si Si O O Si Si O Si O O O Si O O O Si O Si O O Si O O O Si O O Hf O O O Hf O Hf O O O O O O Hf O O Hf O O O O O Hf O Hf O Hf O Hf O Hf Hf O Hf Hf Hf O Hf O O Hf O O Hf O Hf O Hf O O O O O O O O Hf Hf O Hf O O O O Hf O Hf O O O Ti O Ge Ge O O Ti Ti Ti O O O O O O O Ti O O O O O O Ti", "tags": "101110010000011110111100011001100101111000100010100000101101001000011010121221211211122112111121122211222212222121212122112212211112111222211212111111111111111111111111", "positions_angstrom": [[7.925, 9.017, 11.431], [4.267, 9.809, 8.802], [3.229, 4.418, 15.228], [8.357, 4.097, 11.121], [0.788, 8.282, 14.949], [1.011, 0.326, 6.754], [6.202, 9.382, 6.881], [1.85, 9.48, 14.576], [4.406, 6.244, 7.223], [1.91, 1.123, 5.653], [3.037, 5.492, 7.614], [6.726, 3.792, 5.194], [10.164, 8.204, 6.642], [1.02, 6.298, 10.024], [1.538, 1.92, 12.673], [2.49, 3.001, 15.416], [9.71, 2.077, 11.674], [7.624, 4.59, 7.612], [7.357, 7.988, 13.897], [5.879, 9.794, 12.852], [3.294, 8.946, 15.116], [2.337, 0.457, 10.498], [8.337, 10.475, 7.872], [10.288, 6.881, 9.183], [7.386, 8.302, 8.92], [1.981, 3.957, 9.384], [2.398, 8.398, 9.985], [5.408, 3.419, 7.475], [9.9, 5.67, 8.177], [2.428, 0.712, 12.08], [7.487, 9.313, 12.93], [10.489, 1.35, 7.46], [3.357, 1.663, 6.18], [1.75, 5.004, 10.598], [8.288, 2.269, 6.54], [0.827, 4.238, 11.708], [6.781, 6.652, 11.032], [4.398, 7.138, 13.237], [7.764, 7.778, 10.385], [9.252, 4.658, 5.69], [2.946, 2.609, 7.461], [0.332, 9.541, 6.029], [8.808, 7.981, 16.932], [2.288, 4.052, 7.789], [7.985, 3.82, 6.222], [8.599, 2.178, 9.176], [8.425, 2.471, 10.778], [4.647, 9.438, 7.261], [2.684, 9.802, 9.345], [0.233, 6.815, 6.007], [1.908, 10.267, 7.979], [6.268, 4.406, 8.465], [8.918, 1.454, 7.778], [4.84, 5.424, 5.857], [9.489, 4.158, 18.588], [10.433, 8.205, 8.256], [1.748, 6.527, 13.181], [6.099, 3.966, 10.001], [7.622, 9.087, 7.535], [5.763, 7.477, 16.127], [4.16, 0.255, 6.408], [5.475, 5.844, 8.432], [0.302, 2.952, 12.534], [4.175, 7.852, 7.014], [10.364, 5.351, 6.645], [8.543, 8.26, 6.482], [1.026, 4.237, 6.788], [3.271, 6.046, 12.812], [8.26, 4.175, 20.013], [4.233, 2.712, 5.264], [7.059, 1.756, 11.393], [5.255, 3.833, 5.879], [6.251, 10.102, 15.451], [6.755, 0.713, 23.746], [7.196, 2.412, 19.72], [6.758, 4.213, 23.756], [1.504, 0.711, 23.747], [8.159, 0.448, 19.476], [2.799, 9.454, 23.378], [3.006, 8.052, 19.251], [7.293, 5.97, 19.754], [9.525, 2.461, 21.987], [5.733, 0.744, 20.191], [0.963, 1.752, 17.814], [7.947, 2.793, 15.252], [9.196, 7.713, 23.799], [6.803, 5.96, 21.794], [4.554, 4.217, 18.464], [5.699, 4.159, 20.146], [6.8, 9.463, 21.789], [1.964, 6.141, 19.479], [0.423, 0.802, 20.146], [2.963, 0.579, 19.623], [5.679, 7.604, 20.075], [6.804, 2.47, 21.792], [8.937, 5.759, 18.471], [7.756, 7.058, 15.635], [1.552, 5.957, 21.794], [2.802, 2.457, 23.38], [6.756, 7.714, 23.748], [6.908, 9.415, 19.752], [8.87, 2.586, 18.477], [8.051, 9.46, 23.373], [4.272, 9.456, 21.987], [0.138, 0.711, 22.273], [8.052, 2.459, 23.377], [5.522, 9.474, 18.252], [8.052, 5.96, 23.38], [2.8, 5.955, 23.382], [0.137, 7.71, 22.274], [3.945, 7.707, 23.804], [4.568, 0.862, 18.395], [3.95, 4.205, 23.806], [10.015, 4.074, 16.949], [5.386, 7.707, 22.277], [0.51, 7.665, 20.185], [4.274, 5.958, 21.994], [9.728, 0.711, 18.172], [1.503, 7.707, 23.75], [0.14, 4.21, 22.277], [6.059, 5.848, 18.192], [1.621, 9.49, 19.731], [9.196, 0.708, 23.798], [9.523, 9.461, 21.981], [1.336, 0.304, 15.37], [3.944, 0.702, 23.8], [1.554, 2.467, 21.793], [8.232, 7.871, 19.62], [2.918, 4.28, 19.851], [0.193, 9.382, 18.297], [4.819, 7.494, 18.158], [5.391, 4.21, 22.281], [3.517, 5.937, 18.077], [1.842, 2.472, 19.589], [10.239, 3.437, 14.003], [4.276, 2.46, 21.993], [1.55, 9.458, 21.79], [9.2, 4.208, 23.8], [5.386, 0.708, 22.274], [8.718, 0.439, 16.526], [5.078, 8.565, 14.515], [1.507, 4.21, 23.755], [9.82, 5.967, 14.958], [9.524, 5.96, 21.99], [2.219, 1.521, 16.397], [2.199, 5.614, 15.699], [9.292, 4.134, 15.358], [1.001, 6.543, 14.758], [6.331, 4.466, 13.175], [3.586, 4.681, 13.683], [9.863, 7.543, 18.384], [7.556, 0.772, 15.2], [6.788, 4.886, 11.412], [3.999, 1.207, 12.288], [9.194, 7.087, 10.33], [4.728, 4.258, 15.987], [0.795, 6.552, 17.946], [7.594, 5.072, 15.534], [0.372, 4.108, 19.569], [3.325, 2.601, 18.102], [6.298, 3.758, 14.808], [8.265, 0.028, 13.643], [2.096, 9.902, 13.013], [3.639, 0.484, 16.708], [5.949, 1.961, 14.181], [5.899, 2.454, 18.165], [3.166, 5.496, 11.287], [5.739, 1.18, 12.541]]}, "structure_after_r2SCAN": {"cell_angstrom": [10.5, 10.5, 29.0], "elements": "O O Si O O Si O Si Si O O O Si O O O O O O O O O O Si O O O O O Si Si O Si Si O O O O Si O O O O Si Si O Si Si Si O O Si Si O Si O O O Si O O O Si O Si O O Si O O O Si O O Hf O O O Hf O Hf O O O O O O Hf O O Hf O O O O O Hf O Hf O Hf O Hf O Hf Hf O Hf Hf Hf O Hf O O Hf O O Hf O Hf O Hf O O O O O O O O Hf Hf O Hf O O O O Hf O Hf O O O Ti O Ge Ge O O Ti Ti Ti O O O O O O O Ti O O O O O O Ti", "tags": "101110010000011110111100011001100101111000100010100000101101001000011010121221211211122112111121122211222212222121212122112212211112111222211212111111111111111111111111", "positions_angstrom": [[8.093, 9.14, 11.278], [4.267, 9.809, 8.802], [3.528, 4.513, 14.998], [8.523, 4.21, 11.004], [1.066, 8.338, 14.894], [1.011, 0.326, 6.754], [6.202, 9.382, 6.881], [2.149, 9.503, 14.495], [4.406, 6.244, 7.223], [1.91, 1.123, 5.653], [3.037, 5.492, 7.614], [6.726, 3.792, 5.194], [10.164, 8.204, 6.642], [1.044, 6.312, 9.993], [1.686, 1.926, 12.647], [2.815, 3.076, 15.135], [9.887, 2.19, 11.584], [7.624, 4.59, 7.612], [7.658, 8.102, 13.71], [6.113, 9.908, 12.768], [3.586, 8.934, 15.041], [2.501, 0.616, 10.422], [8.337, 10.475, 7.872], [10.288, 6.881, 9.183], [7.386, 8.302, 8.92], [2.009, 3.954, 9.385], [2.291, 8.536, 10.129], [5.408, 3.419, 7.475], [9.9, 5.67, 8.177], [2.603, 0.771, 11.995], [7.732, 9.455, 12.781], [10.489, 1.35, 7.46], [3.357, 1.663, 6.18], [1.866, 5.076, 10.536], [8.288, 2.269, 6.54], [1.063, 4.33, 11.751], [6.815, 6.749, 11.066], [4.65, 7.27, 13.032], [7.818, 7.821, 10.362], [9.252, 4.658, 5.69], [2.946, 2.609, 7.461], [0.332, 9.541, 6.029], [9.096, 8.012, 16.77], [2.288, 4.052, 7.789], [7.985, 3.82, 6.222], [8.599, 2.178, 9.176], [8.574, 2.575, 10.737], [4.647, 9.438, 7.261], [2.689, 9.812, 9.362], [0.233, 6.815, 6.007], [1.908, 10.267, 7.979], [6.268, 4.406, 8.465], [8.918, 1.454, 7.778], [4.84, 5.424, 5.857], [9.907, 4.16, 18.416], [10.433, 8.205, 8.256], [2.012, 6.685, 13.045], [6.177, 3.996, 10.02], [7.622, 9.087, 7.535], [6.101, 7.488, 15.892], [4.16, 0.255, 6.408], [5.475, 5.844, 8.432], [0.506, 3.002, 12.458], [4.175, 7.852, 7.014], [10.364, 5.351, 6.645], [8.543, 8.26, 6.482], [1.026, 4.237, 6.788], [3.504, 6.193, 12.598], [8.656, 4.173, 19.738], [4.233, 2.712, 5.264], [7.234, 1.884, 11.421], [5.255, 3.833, 5.879], [6.608, 10.15, 15.346], [7.226, 0.694, 23.459], [7.621, 2.386, 19.418], [7.229, 4.193, 23.468], [1.975, 0.692, 23.459], [8.596, 0.41, 19.166], [3.27, 9.434, 23.09], [3.434, 8.036, 18.989], [7.719, 5.991, 19.476], [9.996, 2.442, 21.7], [6.172, 0.747, 19.895], [1.379, 1.835, 17.581], [8.215, 2.838, 15.227], [9.668, 7.694, 23.511], [7.274, 5.94, 21.507], [4.965, 4.219, 18.188], [6.124, 4.123, 19.868], [7.271, 9.444, 21.502], [2.373, 6.136, 19.191], [0.894, 0.774, 19.883], [3.412, 0.537, 19.262], [6.122, 7.595, 19.804], [7.275, 2.45, 21.505], [9.408, 5.792, 18.312], [8.134, 7.126, 15.38], [2.023, 5.938, 21.507], [3.273, 2.438, 23.093], [7.227, 7.695, 23.46], [7.328, 9.412, 19.455], [9.35, 2.556, 18.302], [8.522, 9.44, 23.085], [4.743, 9.436, 21.7], [0.609, 0.692, 21.985], [8.523, 2.44, 23.089], [5.91, 9.456, 17.99], [8.523, 5.94, 23.092], [3.272, 5.935, 23.094], [0.608, 7.69, 21.986], [4.416, 7.688, 23.517], [5.022, 0.852, 18.025], [4.421, 4.186, 23.519], [10.372, 4.114, 16.782], [5.857, 7.688, 21.989], [0.948, 7.657, 19.915], [4.745, 5.938, 21.706], [10.183, 0.706, 17.874], [1.975, 7.687, 23.462], [0.612, 4.191, 21.99], [6.48, 5.843, 17.927], [2.075, 9.479, 19.442], [9.667, 0.688, 23.51], [9.994, 9.442, 21.694], [1.654, 0.323, 15.318], [4.415, 0.682, 23.512], [2.025, 2.448, 21.506], [8.67, 7.888, 19.41], [3.342, 4.277, 19.575], [0.642, 9.377, 18.022], [5.226, 7.478, 17.866], [5.862, 4.19, 21.993], [3.923, 5.935, 17.825], [2.29, 2.458, 19.319], [10.445, 3.449, 13.933], [4.748, 2.44, 21.706], [2.021, 9.439, 21.503], [9.671, 4.189, 23.513], [5.857, 0.688, 21.987], [9.138, 0.454, 16.285], [5.351, 8.612, 14.332], [1.978, 4.19, 23.467], [10.109, 6.037, 14.812], [9.995, 5.941, 21.703], [2.628, 1.61, 16.145], [2.49, 5.663, 15.524], [9.552, 4.191, 15.245], [1.288, 6.615, 14.616], [6.6, 4.498, 13.12], [3.889, 4.841, 13.476], [10.27, 7.571, 18.133], [7.874, 0.839, 15.058], [6.944, 4.965, 11.346], [4.16, 1.312, 12.276], [9.204, 7.05, 10.343], [4.997, 4.328, 15.818], [1.203, 6.58, 17.672], [7.913, 5.143, 15.403], [0.793, 4.114, 19.399], [3.764, 2.594, 17.851], [6.591, 3.785, 14.731], [8.543, 0.15, 13.477], [2.374, 9.95, 12.954], [4.114, 0.62, 16.313], [6.191, 2.012, 14.159], [6.349, 2.45, 17.84], [3.324, 5.607, 11.106], [5.895, 1.293, 12.5]]}, "run_times": ["melt and quench of 2 cells with the learned potential PET-MAD, 64 runs (168 atoms): 2,078 to 5,121 s each on 4 vCPUs (AMD EPYC, Intel Xeon).", "r²SCAN relaxation, 128 runs (168 atoms): 101 to 669 s each on 16 vCPUs (AMD EPYC, Intel Xeon).", "HSE06 single point, 4 runs (168 atoms): 376 to 597 s each on 16 vCPUs (AMD EPYC)."]}